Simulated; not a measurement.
{"formula": "Y4CPSe2", "space_group": "P2/m", "property": "orbital make-up of the electronic states", "method": {"name": "r²SCAN, with Löwdin's projections of the states", "program": "our DFT code", "known_error": "In our tests on 61 crystals, our DFT code and VASP agreed within 0.05 eV on a centre and 1 point on a share nine times in ten, but another choice of orbitals often changes a share by 10 to 60% of itself, and typically moves a centre by 0.1 eV, or by 0.3 for an early metal's d and 0.7 for a metal's p."}, "notes": ["Our DFT code projects the states on free atoms' orbitals, made orthogonal by Löwdin's method, and our own script averages over energy, so counts and shares are approximate.", "A shell's centre is the mean energy of the middle 80% of its filled states, over all its element's atoms, and its marks are the means around their 10% and 90% points. Its count includes its share of the bonds, so a formally empty shell has one too.", "Energies are from the Fermi level, and states are counted down to −17 eV. A shell may have gaps between its marks, so its centre is a mean and needn't be a level. Weight in a distant band can pull a mark far out, and the centre too.", "Densities of states are of both spins, and are converged to about 5%, except beside narrow peaks and in dips. Those at the Fermi level are averaged over about 0.1 eV, so beside a steep edge they take in its tail.", "The rest of the states lies in shells that aren't named, such as most elements' outer s, or in no orbital, as between the atoms. Most metals' empty p shells aren't projected on, so their neighbours' counts and shares take in part of that weight.", "The d shell of Y is wide enough to take in part of the neighbours' states, so its weight in the filled states and at the Fermi level can be too high.", "These states are calculated without spin–orbit coupling, which would split Se 4p."], "structure": {"cell": {"a": 6.81, "b": 3.895, "c": 6.965, "beta": 108.73}, "sites": [["Y", "2m", 0.2397, 0, 0.7814], ["Y", "2n", 0.2205, 0.5, 0.2114], ["C", "1a", 0, 0, 0], ["P", "1e", 0.5, 0.5, 0], ["Se", "1f", 0, 0.5, 0.5], ["Se", "1g", 0.5, 0, 0.5]], "relaxed_in": "r²SCAN", "starting_structure": "a calculated one from the Alexandria database"}, "values": {"filled_shells": {"Y 4d": {"electrons_per_atom": 2.0, "centre_eV": null, "lower_mark_eV": null, "upper_mark_eV": -1.0}, "C 2p": {"electrons_per_atom": 3.4, "centre_eV": -2.02, "lower_mark_eV": -2.9, "upper_mark_eV": -1.7}, "P 3p": {"electrons_per_atom": 4.0, "centre_eV": -3.23, "lower_mark_eV": -4.6, "upper_mark_eV": -2.3}, "Se 4p": {"electrons_per_atom": 4.7, "centre_eV": -4.33, "lower_mark_eV": -5.5, "upper_mark_eV": -2.8}}, "states_at_the_fermi_level_per_eV_per_atom": 0.23, "mean_states_per_eV_per_atom_in_ranges_from_the_fermi_level": {"−1.5 to 0 eV": 0.095, "−0.3 to 0 eV": 0.2, "0 to 0.3 eV": 0.3, "0 to 1.5 eV": 0.33}, "shares_at_the_fermi_level_percent": {"Y 4d": 83, "Se 4p": 6, "C 2p": 4, "P 3p": 3, "the rest": 4}, "states_at_the_fermi_level_per_eV_per_atom_of_its_element": {"Y 4d": 0.38, "C 2p": 0.071, "P 3p": 0.054, "Se 4p": 0.056}}, "ground_state": {"method": "r²SCAN", "program": "our DFT code", "energy_above_hull_meV_per_atom": 17, "magnetic_order": "none"}, "notes_on_the_results": {"notes": ["Part of Y 4d lies far down, among the s bands, which pull its lower mark down to −9.9 eV, and can pull its centre too, which comes out at −3.62 eV, so neither is given as a value.", "Within 1.5 eV of the Fermi level the density of states, per eV and atom and averaged over about 0.1 eV, is highest (0.50) at the upper end of that range. Within 1.5 eV of the Fermi level it is lowest (0.007) at −1.15 eV."]}, "run_times": {"this_property": ["Our DFT code, r²SCAN single point with density of states (8 atoms, 324 k-points, 1,700-point k-mesh for the density of states): 28 s on 16 vCPUs (AMD EPYC)."]}}